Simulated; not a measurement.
{"formula": "CaVSi4O11", "space_group": "Pna2_1", "property": "piezoelectric response", "method": {"name": "r²SCAN+U (U = 1 eV on V), from the Berry phases and stresses of strained cells, the Born charges and the vibrations at Γ, at 0 K, with those charges from Berry phases, and with the electronic permittivity in HSE06, in its magnetic order", "program": "dft", "known_error": "In our tests of r²SCAN on three crystals like wurtzite, d₃₃ was 2 to 20% from the measured one, and a soft crystal's coefficients, or those whose electrons' and atoms' parts largely cancel, can be much further off; none of those tests was on a magnet."}, "notes": ["Perturbation theory here doesn't take r²SCAN with spin, so the electronic permittivity, on which k² and g rest in part, is HSE06's. In our tests HSE06's electronic permittivity was 5% below the measured one in MnO, and 7 to 25% below PBEsol+U's in four oxides.", "The coefficients are the independent ones of one domain, in Voigt's notation, with x along a and y in the plane of a and b. e is for a held strain, and d for a free crystal. Both change sign in the inverted crystal.", "The remaining notes are on the crystal's structure and ground state.", "r²SCAN+U can choose the wrong magnetic order, or give one to a crystal that really has none.", "A U can give moments to a compound with one d electron that really has none, as it does the metal SrVO₃, and VO₂, whose ions really pair."], "caution": "The crystal's structure or ground state is in some doubt; see the notes after the results.", "values": {"largest_longitudinal_e_C_per_m2": 0.25, "largest_longitudinal_d_pC_per_N": 2.3, "largest_shear_d_pC_per_N": 2.8, "size_of_hydrostatic_d_pC_per_N": 0.9, "largest_longitudinal_g_mV_m_per_N": 53.4, "largest_thickness_coupling_k2_percent": 1.1, "largest_shear_thickness_coupling_k2_percent": 0.3, "largest_clamped_film_e31f_C_per_m2": 0.05, "largest_harvesting_figure_GPa": 0.06, "e_C_per_m2": {"e15": 0.03, "e24": 0.05, "e31": 0.05, "e32": 0.02, "e33": 0.25}, "d_pC_per_N": {"d15": 0.7, "d24": 2.7, "d31": 0.1, "d32": -1.5, "d33": 2.3}, "elastic_constants_GPa": {"C11": 108, "C12": 36.4, "C13": 42.1, "C22": 33.0, "C23": 28.8, "C33": 125, "C44": 16.6, "C55": 36.6, "C66": 30.3}}, "structure": {"cell": {"a": 9.527, "b": 12.162, "c": 8.983}, "sites": [["Ca", "4a", 0.2186, 0.0866, 0.0008], ["V", "4a", 0.0284, 0.0131, 0.302], ["Si", "4a", 0.0173, 0.7392, 0.6729], ["Si", "4a", 0.0247, 0.7417, 0.336], ["Si", "4a", 0.2322, 0.3366, 0.6748], ["Si", "4a", 0.2413, 0.3353, 0.3348], ["O", "4a", 0.041, 0.1381, 0.8423], ["O", "4a", 0.0583, 0.6924, 0.5049], ["O", "4a", 0.048, 0.1401, 0.1641], ["O", "4a", 0.0811, 0.3445, 0.7587], ["O", "4a", 0.093, 0.0492, 0.4567], ["O", "4a", 0.094, 0.3461, 0.2437], ["O", "4a", 0.1665, 0.736, 0.7597], ["O", "4a", 0.1757, 0.9499, 0.8307], ["O", "4a", 0.1783, 0.7392, 0.2581], ["O", "4a", 0.1876, 0.9527, 0.1805], ["O", "4a", 0.2025, 0.3019, 0.5042]], "relaxed_in": "r²SCAN+U (U = 1 eV on V)", "starting_structure": "a calculated one from the Materials Project"}, "ground_state": {"method": "r²SCAN+U", "program": "dft", "energy_above_hull_meV_per_atom": 59, "magnetic_order": "antiferromagnetic", "kind_of_order_is_decided_in_this_method": false}, "notes_on_the_results": {"notes": ["The longitudinal e is largest in size along c, at +0.25 C/m². Of that, 0.00 comes from the electrons with the atoms held, and +0.25 from the atoms' shifts, to which the vibration at 1027 cm⁻¹ (73% O and 20% V, by kinetic energy) gives +0.13.", "A plate's most nearly longitudinal thickness vibration has a coupling k² of up to 1.1%, with the plate's normal along c. Along it, the static permittivity with the cell held is 4.8, and the stiffness against stretching is 125 GPa. A shear thickness vibration's k² is up to 0.3%, with the normal along b. Its motion is along (x, y, z) = (0.00, 0.00, 1.00), with an e of 0.05 C/m² in size and a stiffness at zero field of 16.6 GPa. The static permittivity along that normal is 4.5.", "In a film that its substrate holds in the plane, the transverse coefficient e₃₁,f, which is the charge on its faces for a stretch in the plane, is up to 0.05 C/m² in size, with the film's normal along (x, y, z) = (0.86, 0.00, 0.51). The harvesting figure e₃₁,f²/ε is up to 0.06 GPa, with the normal along (x, y, z) = (0.86, 0.00, 0.50), where the film's relative permittivity is 4.6.", "In size, the largest longitudinal d is 2.3 pC/N, along c. The largest voltage coefficient g of a plate with electrodes on its faces, which is d over the free crystal's permittivity, both along its normal, is 53.4 mV m/N, along c. The largest shear coefficient of any cut is 2.8 pC/N in size, with the field along (x, y, z) = (0.00, 0.87, 0.50), and the shear in a plane that contains the field. The hydrostatic coefficient, which is the polarisation that an equal pressure on all sides gives, is 0.9 pC/N in size. The least principal strain coefficient for a field along the polar axis is too unsure to count as a result, since a small error in the forces would change it by more than a quarter. The smaller entries of d are as uncertain, though the largest is firm.", "Those oversensitive figures came out as follows: the least principal strain coefficient −1.5 pC/N.", "For comparison, the crystal was relaxed again and calculated wholly in PBEsol, with a U of 2.4 eV on V. Its volume there is 0.4% larger. Its gap on the k-mesh is then 3.09 eV. That gives a largest longitudinal e of 0.21 C/m² and d of 2.4 pC/N. That relaxation, and any run in PBEsol with phonons or Berry phases, count in this record's times, but not in its values.", "The remaining notes are on the crystal's structure and ground state.", "The magnetic order is undecided, since the lowest states are too close to rank with confidence.", "The gap depends on the order: in r²SCAN+U and on the same k-points, another state, with a net moment of 1.0 μB per formula unit, has a gap that is 0.07 eV narrower."]}, "run_times": {"this_property": ["r²SCAN+U finite-difference Γ-point phonons with their ground state (68 atoms, 12 k-points, spin-polarised): 2.5 h on 16 vCPUs (Intel Xeon).", "r²SCAN+U single point with Berry-phase polarisation, 110 runs (68 atoms, 18 k-points, spin-polarised): 32 s to 2.0 min each on 16 vCPUs, summing to 2.2 h.", "HSE06 single point (68 atoms, 4 k-points, spin-polarised): 32 min on 16 vCPUs (Intel Xeon).", "HSE06 DFPT permittivity and Born charges with their ground state (68 atoms, 4 k-points, further k-points of its own for the field's response, spin-polarised): 29 min on 32 vCPUs (Intel Xeon).", "PBEsol+U single point, 3 runs (68 atoms, spin-polarised): from 20 s (12 k-points) to 70 s (36 k-points) on 16 vCPUs (Intel Xeon), summing to 1.9 min.", "PBEsol+U search for the lowest filling of the orbitals (68 atoms, 4 k-points, spin-polarised, light settings): 2.6 min on 4 vCPUs (Intel Xeon).", "PBEsol+U relaxation (68 atoms, 12 k-points, spin-polarised, 7 steps): 58 s on 16 vCPUs (Intel Xeon).", "PBEsol+U single point with band energies, 2 runs (68 atoms, 36 k-points, spin-polarised): 2.9 min (bands at 46 k-points) and 4.0 min (bands at 61 k-points) on 16 vCPUs (Intel Xeon).", "PBEsol+U DFPT Γ-point phonons, permittivity and Born charges with their ground state (68 atoms, 12 k-points, further k-points of its own for the field's response, spin-polarised): 39 min on 16 vCPUs (Intel Xeon).", "PBEsol+U single point with Berry-phase polarisation, 7 runs (68 atoms, 18 k-points, spin-polarised): 22 to 74 s each on 16 vCPUs, summing to 5.7 min.", "Together these used 114 vCPU-hours."]}}